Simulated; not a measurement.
{"formula": "PtAg4Zn5", "space_group": "P4/mmm", "property": "electric field gradients and quadrupole couplings", "method": {"name": "r²SCAN", "program": "dft", "known_error": "These runs use's own PAW data, which differ from the ground state's."}, "notes": ["The gradients are for atoms at rest. Vzz is the tensor's principal value of largest size. A coupling is the size of eQVzz/h, for the isotope's tabulated quadrupole moment Q (Stone, IAEA, INDC(NDS)-0833, 2021). A site's number counts its element's sites in the structure's order.", "Spin–orbit coupling is left out, which can move the gradients at and beside Pt. In our tests it moved some heavy elements' by next to nothing, and Bi's in Bi₂Se₃ by over half.", "We haven't compared a gradient at Pt with measurement, so the known error doesn't cover it."], "caution": "Some of these results are doubtful; see the notes after them.", "values": {"sites": {"Pt": {"Vzz_1e21_V_per_m2": 10.6, "asymmetry": 0.0, "Vzz_axis": "along c"}, "Ag1": {"Vzz_1e21_V_per_m2": 3.13, "asymmetry": 0.0}, "Ag2": {"Vzz_1e21_V_per_m2": 2.57, "asymmetry": 0.0}, "Zn1": {"Vzz_1e21_V_per_m2": null}, "Zn2": {"Vzz_1e21_V_per_m2": -1.09, "asymmetry": 0.0, "isotope": "67Zn", "quadrupole_coupling_size_MHz": 3.21, "highest_NQR_line_MHz": 0.963}, "Zn3": {"Vzz_1e21_V_per_m2": -0.35, "asymmetry": 0.0, "isotope": "67Zn", "quadrupole_coupling_size_MHz": 1.02, "highest_NQR_line_MHz": 0.307}}}, "structure": {"cell": {"a": 2.891, "c": 18.267}, "sites": [["Pt", "1a", 0, 0, 0], ["Ag", "2g", 0, 0, 0.1961], ["Ag", "2g", 0, 0, 0.3988], ["Zn", "1d", 0.5, 0.5, 0.5], ["Zn", "2h", 0.5, 0.5, 0.0923], ["Zn", "2h", 0.5, 0.5, 0.2977]], "relaxed_in": "r²SCAN", "starting_structure": "a calculated one from the Alexandria database"}, "ground_state": {"method": "r²SCAN", "program": "dft", "energy_above_hull_meV_per_atom": 51, "magnetic_order": "none"}, "notes_on_the_results": {"notes": ["In 10²¹ V/m², Vzz comes out as −0.2 (asymmetry 0.00) at Zn1. That isn't given as a value, since it changes much with the k-points.", "By Löwdin's projections in the DFT code, Pt's d orbitals hold 9.30 electrons, and dxy + dx²−y² − (dxz + dyz)/2 − dz² is −0.07, with z along the axis of Vzz. These counts move charge from anions to cations, so they compare only between sites with like neighbours, and to about 0.03 electron. A positive imbalance makes Vzz more positive, but uneven p orbitals, which aren't counted, often outweigh it.", "The gradient at Pt is what is left of large parts that cancel.", "At Ag1, Ag2, Zn2 and Zn3, a coarser mesh of k-points may change the gradient by up to a quarter, or by 0.04 × 10²¹ V/m² where it is small."]}, "run_times": {"this_property": ["r²SCAN single point with electric field gradients (10 atoms, 2,646 k-points): 1.8 min on 4 vCPUs (Intel Xeon).", "r²SCAN single point with electric field gradients on a coarser k-mesh as a check (10 atoms, 1,296 k-points): 21 s on 4 vCPUs (Intel Xeon).", "r²SCAN single point (10 atoms, 576 k-points): 29 s on 4 vCPUs (AMD EPYC).", "Together these used 11 vCPU-minutes."]}}